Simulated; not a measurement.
{"formula": "Al2SbAs", "space_group": "I-42d", "property": "point defect", "of": {"defect": "interstitial Sb"}, "method": {"name": "r²SCAN+rVV10 supercell at one k-point, searched from several starting structures in PBEsol, corrected for its size, and set against HSE06's band edges", "program": "VASP 6.6.1, with our DFT code for the band edges and the permittivity, and pydefect 0.10.1 for the correction", "known_error": "This sort of defect wasn't checked systematically, but donors' levels deeper than 0.1 eV were 0.4 eV from measured ones on average, and anion vacancies' 0.6 eV; formation energies were 0.5 eV off for Schottky and Frenkel pairs, nearly all in halides, and a like calculation of neutral oxygen vacancies was 0.8 eV off."}, "notes": ["Charges from +3 to −3 were calculated, in a supercell of 48 atoms whose images lie 11.1 Å apart. There, at one mean-value k-point, away from Γ, VASP relaxed 34 defect structures with PBEsol, and then, with r²SCAN+rVV10, the best at each charge that the defect held. A relaxation stops, often at its first step in the second functional, once it is predicted to gain under 4 meV more in the first or 8 meV in the second, and that gain is counted. One that runs out of steps may have up to 50 meV left. The size correction (after Kumagai and Oba) uses a static permittivity of 11.0 to 11.1 by axis.", "The remaining notes are on the crystal's structure and ground state.", "The gap in r²SCAN+rVV10 is typically 20 to 30% too narrow, by our tests.", "With spin–orbit coupling a gap in r²SCAN+rVV10 is usually too narrow, so it needn't be nearer the real one than the gap without."], "caution": "Some of these results are doubtful; see the notes after them.", "values": {"host_band_gap_eV": 1.83, "stable_charges": [3, 1, -1], "further_charges_may_be_stable": true, "transition_levels": [{"charges": "+3/+1", "above_valence_band_eV": 0.26, "below_conduction_band_eV": 1.57}, {"charges": "+1/-1", "above_valence_band_eV": 0.95, "below_conduction_band_eV": 0.88}], "formation_energy_with_fermi_level_at_valence_band_top_eV": {"+3": 2.62, "+2": 2.9, "+1": 3.15, "0": 4.14, "-1": 5.05, "-2": 7.46}, "formation_energy_with_fermi_level_in_mid_gap_eV": 4.06, "growth_for_these_energies": {"favours_the_defect": "most", "chemical_potentials_from_elements_at_0_K_eV": {"Sb": 0.0}, "in_equilibrium_with": ["the phases into which the crystal would decompose, in its place", "elemental Sb"]}, "opposite_growth": {"chemical_potentials_from_elements_at_0_K_eV": {"Sb": -0.47}, "in_equilibrium_with": ["the phases into which the crystal would decompose, in its place", "elemental Al", "solid AlAs from the Materials Project"], "adds_to_formation_energy_eV": 0.47}, "capture_of_a_carrier": {"charge_before": 0, "captures": "electron", "zero_phonon_line_eV": 0.93, "relaxation_energy_eV": 0.14, "mean_phonon_energy_meV": 28, "huang_rhys_factor": 5.0, "classical_barrier_to_nonradiative_capture_eV": 1.09, "emission_peak_if_radiative_eV": 0.79, "emission_width_at_300_K_eV": 0.21}}, "structure": {"cell": {"a": 5.914, "c": 11.784}, "sites": [["Al", "8d", 0.2763, 0.25, 0.125], ["Sb", "4a", 0, 0, 0], ["As", "4b", 0, 0, 0.5]], "relaxed_in": "r²SCAN+rVV10", "starting_structure": "a calculated one from the Alexandria database"}, "ground_state": {"method": "r²SCAN+rVV10", "program": "our DFT code", "energy_above_hull_meV_per_atom": 18, "magnetic_order": "none"}, "notes_on_the_results": {"notes": ["Aligned by the mean electrostatic potential, HSE06's valence-band top lies 0.22 eV below r²SCAN+rVV10's, and its conduction-band bottom 0.11 eV above r²SCAN+rVV10's, whose gap is 1.50 eV with the supercell's settings. These values leave out spin–orbit coupling, which narrows the ground state's gap by 0.14 eV. Unless it is said below, a deep level stays put while those edges move, so its depth changes by that edge's shift.", "The level (+3/+1) takes more than one electron at once, but there the charge +2 lies 0.02 eV higher, so near that a negative U isn't shown. The level (+1/−1) takes more than one electron at once, but there the charge 0 lies 0.05 eV higher, so near that a negative U isn't shown.", "At a charge of −1, it has 3 Al at 2.53 to 2.83 Å and 1 Sb at 2.80 Å, and one Sb atom has moved 1.4 Å away from it. At a charge of +1, it has 2 Al at 2.52 to 2.92 Å and 2 Sb at 2.73 to 2.89 Å, and one Al atom has moved 1.0 Å away from it. At a charge of +3, it has 4 Al at 2.79 to 2.85 Å, 3 As at 2.95 to 3.08 Å and 3 Sb at 2.98 to 3.05 Å.", "These energies put the crystal 18 meV per atom above its competing phases of other formulas, which is within the functional's error, so it is taken as level with them, which narrows the chemical potentials' range or fixes them.", "At a charge of 0 the defect can capture an electron from the conduction-band bottom, which frees 0.93 eV. The atoms then move, by 3.1 amu^½ Å in mass-weighted distance, and give 0.14 eV to phonons, so the emission peaks at 0.79 eV. Of that relaxation, 0.03 eV is the correction for the cell's size, mostly for the ions' polarisation beyond it. The motion and its forces are only those within the cell. By the forces that set off that motion, the phonons' mean energy is 28 meV, and so the Huang–Rhys factor is 5.0. That makes the band 0.15 eV wide at half its height in the cold, and 0.21 eV at 300 K. The two states' parabolas cross 1.1 eV up, which is the classical barrier to capture without light. Any error in HSE06's gap passes into these energies. This capture is at the level (0/−1), 0.90 eV above the valence-band top and 0.93 eV below the conduction-band bottom. That isn't among the levels above, since the state at a charge of 0 misses being stable by 0.05 eV where it comes nearest. In that state, with one unpaired electron and 55% of the atoms' spin on two Sb, it has 3 Al at 2.56 to 2.86 Å and 1 Sb at 2.74 Å, and one Sb atom has moved 1.4 Å away from it. Stiff modes rule the phonons' mean energy, so the Huang–Rhys factor is a lower bound. In our tests in GaN, this method's emission peaks were 0.15 to 0.9 eV too low.", "That near the valence-band top, and at so high a charge, (+3/+1) may not lie in the gap at all, given the error of the correction for the cell's size. The search stops at a charge of +3, though the defect has more electrons to lose. So a level may be missing, and the formation energy too high where the Fermi level is low.", "With the Fermi level at the valence-band top, the formation energy is 10.36 eV at a charge of −3. By these runs that charge is never stable, and in a larger cell the defect may not keep it.", "At a charge of −2, where it isn't stable, the last carriers may be the band's own, which only so small a cell holds near the defect. The size correction reaches 2.2 eV, so the energy at a charge of +3 is less sure. Each charge's spin was chosen in PBEsol, at a k-point that splits degenerate levels, so a higher one may be the true one. Only its likeliest places were calculated, so a lower one may have been missed. Only the nearest neighbours are listed, so longer bonds may be left out."]}, "run_times": {"this_property": ["Our DFT code, r²SCAN single point, 2 runs (8 atoms): 6 s (75 k-points) and 6 s (200 k-points) on 4 vCPUs.", "Our DFT code, r²SCAN single point with band energies, 3 runs (8 atoms): from 7 s (75 k-points, bands at 49 k-points) to 8 s (5×5×5 k-mesh, bands at 4 k-points) on 4 vCPUs, summing to 22 s.", "Our DFT code, HSE06 single point with band energies (8 atoms, 75 k-points, bands at 2 k-points): 37 s on 16 vCPUs (AMD EPYC).", "Our DFT code, r²SCAN DFPT Γ-point phonons, permittivity and Born charges with their ground state (8 atoms, 75 k-points, 7×7×7 k-mesh for the density and further k-points of its own for the field's response): 34 s on 16 vCPUs (AMD EPYC).", "pydefect, finite-size charge corrections, 40 runs: 2 to 4 s each on 4 vCPUs (AMD EPYC), summing to 1.7 min.", "Its runs, timed or not, include those on the perfect crystal, and any on an element, but not those behind its hull of competing phases."]}}